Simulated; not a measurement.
{"formula": "ScCuSn", "space_group": "P6_3mc", "property": "Mössbauer parameters", "of": {"nucleus": "119Sn"}, "method": {"name": "r²SCAN", "program": "dft", "known_error": "In our tests its isomer shifts missed 27 measured ones by 0.12 mm/s on average, and its splittings were typically a quarter off, and too large for tin(II)."}, "notes": ["The parameters are for atoms at rest. Velocities are for the γ ray of 23.87 keV. The splitting has the sign of eQVzz, for the excited level's tabulated quadrupole moment Q of −132 mb (Stone, IAEA, INDC(NDS)-0833, 2021).", "The isomer shift is against CaSnO₃ or SnO₂, from the density at the nucleus by a straight line that is fitted to the measured shifts of 27 sites. How well it ranks similar crystals hasn't been tested.", "Spin–orbit coupling is left out, which can move the gradients at and beside Sn. In our tests it moved some heavy elements' by next to nothing, and Bi's in Bi₂Se₃ by over half."], "values": {"sites": {"Sn": {"isomer_shift_mm_per_s": 1.6, "quadrupole_splitting_mm_per_s": -0.57, "Vzz_1e21_V_per_m2": 6.82, "asymmetry": 0, "Vzz_axis": "along c (towards a neighbouring Cu)"}}}, "structure": {"cell": {"a": 4.379, "c": 6.893}, "sites": [["Sc", "2a", 0, 0, 0], ["Cu", "2b", "1/3", "2/3", 0.1644], ["Sn", "2b", "1/3", "2/3", 0.7684]], "relaxed_in": "r²SCAN", "starting_structure": "a calculated one from the Materials Project"}, "ground_state": {"method": "r²SCAN", "program": "dft", "energy_above_hull_meV_per_atom": 18, "magnetic_order": "none"}, "notes_on_the_results": {"notes": ["By Löwdin's projections, Sn's valence shell holds 1.44 s and 3.56 p electrons, of which the p orbital along the axis of Vzz holds 1.13 electrons, and the two across it 1.22 each on average. These counts move charge from anions to cations, so they compare only between sites with like neighbours, and to about 0.03 electron. In our tests an imbalance of under 0.2 electron followed the gradient poorly. In a few test crystals an s electron was worth about +3.6 mm/s of shift, and a p electron −0.4.", "The remaining notes are on the crystal's structure and ground state.", "The crystal lies 18 meV per atom above another structure of this formula, one built by analogy with a form of ScAuSn, in space group F-43m."]}, "run_times": {"this_property": ["r²SCAN single point with electric field gradients (6 atoms, 4,332 k-points): 21 s on 16 vCPUs (AMD EPYC).", "r²SCAN single point with electric field gradients (6 atoms, 2,025 k-points): 27 s on 4 vCPUs (AMD EPYC).", "r²SCAN single point (6 atoms, 847 k-points): 19 s on 4 vCPUs (AMD EPYC).", "Together these used 8.7 vCPU-minutes."]}}